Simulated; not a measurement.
{"formula": "Sc3Ga2Al4", "space_group": "C2/m", "property": "electric field gradients and quadrupole couplings", "method": {"name": "r²SCAN", "program": "dft", "known_error": "In our tests on 74 crystals, 83 quadrupole couplings of various elements lay typically 10% from the measured ones, and within 25% four times in five, though small ones can be far off."}, "notes": ["The gradients are for atoms at rest. Vzz is the tensor's principal value of largest size. A coupling is the size of eQVzz/h, for the isotope's tabulated quadrupole moment Q (Stone, IAEA, INDC(NDS)-0833, 2021). A site's number counts its element's sites in the structure's order."], "caution": "Some of these results are doubtful; see the notes after them.", "values": {"sites": {"Sc1": {"Vzz_1e21_V_per_m2": -2.8, "asymmetry": 0.06, "isotope": "45Sc", "quadrupole_coupling_size_MHz": 14.9, "highest_NQR_line_MHz": 3.19}, "Sc2": {"Vzz_1e21_V_per_m2": -2.94, "asymmetry": 0.05, "isotope": "45Sc", "quadrupole_coupling_size_MHz": 15.6, "highest_NQR_line_MHz": 3.35}, "Ga": {"Vzz_1e21_V_per_m2": 4.71, "asymmetry": 0.08, "isotope": "69Ga", "quadrupole_coupling_size_MHz": 19.5, "highest_NQR_line_MHz": 9.74}, "Al1": {"Vzz_1e21_V_per_m2": 1.72, "asymmetry": 0.36, "Vzz_axis": "at 89° to its shortest bond (to Ga)", "isotope": "27Al", "quadrupole_coupling_size_MHz": 6.09, "highest_NQR_line_MHz": 1.78}, "Al2": {"Vzz_1e21_V_per_m2": 1.93, "asymmetry": 0.29, "Vzz_axis": "at 90° to its shortest bond (to Ga)", "isotope": "27Al", "quadrupole_coupling_size_MHz": 6.86, "highest_NQR_line_MHz": 2.02}}}, "structure": {"cell": {"a": 9.972, "b": 4.388, "c": 8.258, "beta": 116.9}, "sites": [["Sc", "2a", 0, 0, 0], ["Sc", "4i", 0.3321, 0, 0.3354], ["Ga", "4i", 0.3882, 0, 0.721], ["Al", "4i", 0.0489, 0, 0.3813], ["Al", "4i", 0.2731, 0, 0.9381]], "relaxed_in": "r²SCAN", "starting_structure": "a calculated one from the Alexandria database"}, "ground_state": {"method": "r²SCAN", "program": "dft", "energy_above_hull_meV_per_atom": 33, "magnetic_order": "none"}, "notes_on_the_results": {"notes": ["By Löwdin's projections, Al1's p orbital along the axis of Vzz holds 0.75 electrons, and the two across it 0.79 each on average; Al2's p orbital along the axis of Vzz holds 0.76 electrons, and the two across it 0.81 each on average. These counts move charge from anions to cations, so they compare only between sites with like neighbours, and to about 0.03 electron. In our tests an imbalance of under 0.2 electron followed the gradient poorly.", "At Sc1, Sc2 and Ga, a coarser mesh of k-points may change the gradient by up to a quarter, or by 0.04 × 10²¹ V/m² where it is small."]}, "run_times": {"this_property": ["r²SCAN single point with electric field gradients, 2 runs (9 atoms): 14 s (1,344 k-points) and 29 s (2,673 k-points) on 16 vCPUs (AMD EPYC).", "r²SCAN single point (9 atoms, 576 k-points): 10 s on 16 vCPUs (AMD EPYC).", "Together these used 14 vCPU-minutes."]}}